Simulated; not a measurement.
{"formula": "Mg(VO)2(PO4)2·4H2O", "space_group": "I4/m", "property": "a calculation that gave no result", "of": {"calculation": "magnetocrystalline anisotropy", "settings": {"functional": "r2SCAN", "self-consistent": false}}, "method": {"name": "magnetocrystalline anisotropy, for the crystal as relaxed in r²SCAN+U (U = 1 eV on V)", "program": "dft"}, "notes": ["The remaining notes are on the crystal's structure and ground state.", "r²SCAN+U can choose the wrong magnetic order, or give one to a crystal that really has none.", "A U can give moments to a compound with one d electron that really has none, as it does the metal SrVO₃, and VO₂, whose ions really pair."], "caution": "The crystal's structure or ground state is in some doubt; see the notes after the results.", "structure": {"cell": {"a": 6.252, "c": 13.419}, "sites": [["Mg", "2a", 0, 0, 0], ["V", "4e", 0, 0, 0.2761], ["H", "16i", 0.1339, 0.3236, 0.4411], ["P", "4d", 0, 0.5, 0.25], ["O", "4e", 0, 0, 0.1567], ["O", "8h", 0.1833, 0.725, 0], ["O", "16i", 0.0165, 0.3026, 0.3181]], "relaxed_in": "r²SCAN+U (U = 1 eV on V)", "starting_structure": "a calculated one from the Alexandria database"}, "ground_state": {"method": "r²SCAN+U", "program": "dft", "energy_above_hull_meV_per_atom": 0, "magnetic_order": "ferromagnetic", "kind_of_order_is_decided_in_this_method": false}, "notes_on_the_results": {"notes": ["The anisotropy is not settled, since the spins' response to spin–orbit coupling could not be solved in second variation. Self-consistent runs, which don't need that response, weren't made.", "The remaining notes are on the crystal's structure and ground state.", "The magnetic order is undecided, since the lowest states are too close to rank with confidence.", "The gap depends on the order: in r²SCAN+U and on the same k-points, another state, with opposed spins and no net moment, has a gap that is 0.24 eV wider."]}, "run_times": {"this_calculation": ["r²SCAN single point with force-theorem magnetic anisotropy, stopped by an error (27 atoms, 32 k-points, spin-polarised): 20 s on 16 vCPUs (Intel Xeon).", "r²SCAN single point (27 atoms, 32 k-points, spin-polarised): 32 s on 4 vCPUs (Intel Xeon).", "pymatgen, Ewald sums of magnetic dipoles: 1 s on 4 vCPUs (AMD EPYC).", "Together these used 7.5 vCPU-minutes."]}}